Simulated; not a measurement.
{"formula": "Al2GeS4", "space_group": "C2/m", "property": "relaxed structure and formation energy", "method": {"name": "r²SCAN", "program": "dft", "known_error": "On compounds other than oxides and halides in our tests, it missed measured formation enthalpies by 0.06 eV per atom and volumes by 1.6% on average. Its competing phases and elements may have used any of our builds. Put on one zero, their energies agreed within 0.13 meV per atom in nine of ten, but about one magnetic run in fifty ended in another state."}, "notes": ["A learned potential took the relaxation's first steps, and DFT finished it. No distortion of lower symmetry was looked for, except any that an order of spins or orbitals brings, so the crystal may be unstable against one.", "The hull is built from a list of measured and predicted phases of these elements, in the same method. Most of those were relaxed by a learned potential and then loosely by DFT, which in a few left the potential's cell as it was.", "A label such as S1 counts that element's sites, in the structure's order.", "The formation energy is relative to fcc Al, diamond Ge and orthorhombic S₈."], "caution": "Some of these results are doubtful; see the notes after them.", "values": {"formation_energy_eV_per_atom": -0.878, "energy_above_hull_meV_per_atom": 96, "cohesive_energy_eV_per_atom": 4.15, "band_gap_eV": 0.59, "gap_is_direct": false, "least_direct_gap_eV": 1.76, "density_g_per_cm3": 3.15, "volume_Å3_per_atom": 19.16, "magnetic_order": "none", "dimensions_of_bonding": 3, "is_polar": false, "nearest_neighbours_Å": {"Al–S": 2.37, "Ge–S": 2.7}, "neighbours": {"Al": "6 S at 2.37 to 2.55 Å [AlS₆ octahedron, angles 83 to 98°]", "Ge": "6 S (2 at 2.70 and 4 at 2.71 Å) [GeS₆ octahedron, angles 79 to 101°]", "S1": "3 Al (2 at 2.37 and 1 at 2.40 Å) and 1 Ge at 2.70 Å", "S2": "3 Al (1 at 2.39 and 2 at 2.55 Å) and 2 Ge at 2.71 Å"}, "shortest_distances_of_other_pairs_Å": {"Al–Ge": 3.3, "Al–Al": 3.33, "Ge–Ge": 3.57}, "lowest_mixture_of_other_formulas": [{"formula": "Al2S3", "space_group": "I4_1/amd", "share_of_atoms": 0.714, "formation_energy_eV_per_atom": -1.244, "structure_is_from": "the Materials Project"}, {"formula": "GeS2", "space_group": "P2_1/c", "share_of_atoms": 0.214, "formation_energy_eV_per_atom": -0.402, "structure_is_from": "the Materials Project"}, {"formula": "Ge", "share_of_atoms": 0.071}], "energy_above_that_mixture_meV_per_atom": 96}, "structure": {"cell": {"a": 13.606, "b": 3.571, "c": 6.025, "beta": 113.6}, "sites": [["Al", "4i", 0.264, 0, 0.2808], ["Ge", "2a", 0, 0, 0], ["S", "4i", 0.1384, 0, 0.4698], ["S", "4i", 0.3516, 0, 0.008]], "relaxed_in": "r²SCAN", "before_relaxation": {"source": "a calculated one from the Alexandria database", "space_group": "C2/m", "cell": {"a": 13.7, "b": 3.589, "c": 6.057, "beta": 113.59}, "sites": [["Al", "4i", 0.263, 0, 0.2806], ["Ge", "2a", 0, 0, 0], ["S", "4i", 0.1385, 0, 0.4703], ["S", "4i", 0.3511, 0, 0.0076]]}}, "notes_on_the_results": {"notes": ["With a gap as narrow as this crystal's, r²SCAN can put the wrong valley lowest, as it does in Ge.", "Through its 6 S, Al shares a face with 1 Ge, edges with 6 Al, and corners with 6 Ge. Through its 6 S, Ge shares faces with 2 Al, edges with 2 Ge, and corners with 12 Al.", "Another structure of this formula, one built by analogy with a form of PbAl₂S₄, in space group Cccm, lies 31 meV per atom above the crystal.", "No moments survive from a start with parallel spins.", "The band gap is indirect, from the zone-boundary point k = (1, 0, 0) to the zone-boundary point k = (0.5, 0.5, −0.5). The least direct gap lies at the zone-boundary point k = (1, 0, 0). Here k is in the reciprocal axes of the conventional cell.", "At its size, the gap in r²SCAN is typically 20 to 40% too narrow, by our tests, and can be under half the real one."]}, "run_times": {"relaxation_and_ground_state": ["The learned potential PET-MAD, first guess at the structure, which DFT may not use (7 atoms): 11 s on 4 vCPUs (Intel Xeon).", "r²SCAN single point (7 atoms, 64 k-points, spin-polarised): 7 s on 4 vCPUs (AMD EPYC).", "r²SCAN relaxation (7 atoms, 135 k-points, 7 steps): 9 s on 4 vCPUs (AMD EPYC).", "r²SCAN relaxation (7 atoms, 288 k-points, 4 steps): 8 s on 16 vCPUs (Intel Xeon).", "r²SCAN single point with band energies (7 atoms, 200 k-points, bands at 283 k-points): 8 s on 16 vCPUs (Intel Xeon).", "r²SCAN single point with band energies, 2 runs (7 atoms, 200 k-points): 5 s (bands at 15 k-points) and 7 s (bands at 59 k-points) on 4 vCPUs (AMD EPYC).", "Together these used 6.9 vCPU-minutes."]}}